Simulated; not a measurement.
{"material": "amorphous Sr₀.₆Ta₀.₄O₁.₆ on monolayer MoS₂", "family": "amorphous insulators on monolayer channels", "design": {"channel": "MoS2", "host": "Sr", "guest": "Ta", "share": 0.4, "nitrogen": 0}, "what": "one cell of amorphous Sr₀.₆Ta₀.₄O₁.₆", "formula": "Sr24Ta16O64", "method": "Quenched from the melt with the learned potential PET-MAD, which also gave the vibrations, and relaxed with its cell in r²SCAN (our DFT code). The gap with vibrations is from one snapshot, so its difference from the gap at rest is noisy. A gap is at Γ. It passes over one filled level for every 20 anions, and up to as many empty ones that are spread over fewer than ten atoms. The optical permittivity is from r²SCAN in VASP.", "check_against_measurements": {"summary": "This method failed its check, against 20 barriers for holes by photoemission on MoS₂ and WS₂ of one or more layers. A change of insulator was 1.31 eV off (root mean square), where 0.5 was allowed and predicting no change gives 1.28. The values were 1.0 eV off, and the worst, one each of TiO₂ and ZnO, 2.5 eV. Three changes of channel on silica were 0.95 eV off, against 0.57. Six conduction edges by internal photoemission were from 0.4 eV too low to 1.4 eV too high. These figures are from before hydrogen was tethered to the anions in the melt. The channel's gap, which the barrier for electrons subtracts, is unchecked, as are the density, the permittivity and the bonds.", "properties": {}}, "caveats": ["By our own rule, a cell is partly crystallised if its cations' strongest Bragg peak is over half a perfect crystal's. Glassy ones have 0.15 to 0.4 of it, and some lie between.", "The hybrid's gaps of these glasses can miss those of real films by about 2 eV either way. Silica's is 9.9 eV against a measured 8.9 (Afanas'ev and Stesmans, 2000)."], "quench_ps": 13.8, "partly_crystallised": false, "density_g_cm3": 5.658, "optical_permittivity_zz": 3.269, "gap_ev": {"r2scan": 3.931, "hse06": 4.954, "dielectric_dependent_pbe0": 6.196, "dielectric_dependent_pbe0_with_vibrations": 5.918}, "cations": {"Sr": {"anions_around": 6.167, "median_bond_angstrom": 2.538}, "Ta": {"anions_around": 5.312, "median_bond_angstrom": 1.949}}, "largest_force_left_ev_angstrom": 0.047, "structure_from_learned_potential": {"lattice_angstrom": [[12.114, 0.0, 0.0], [0.0, 12.114, 0.0], [0.0, 0.0, 12.114]], "sites_fractional": [["O", 0.2245, 0.2202, 0.7164], ["O", 0.6968, 0.3942, 0.7315], ["Sr", 0.7107, 0.9393, 0.3433], ["O", 0.0621, 0.9489, 0.1369], ["Sr", 0.081, 0.5555, 0.1534], ["Ta", 0.2568, 0.2072, 0.868], ["O", 0.0188, 0.2475, 0.2299], ["O", 0.786, 0.6466, 0.0956], ["Ta", 0.0334, 0.3485, 0.3599], ["O", 0.7314, 0.9685, 0.1558], ["O", 0.1089, 0.8323, 0.4134], ["Ta", 0.637, 0.7731, 0.765], ["Sr", 0.2898, 0.2559, 0.4092], ["O", 0.6327, 0.5216, 0.2161], ["O", 0.1005, 0.9913, 0.6077], ["Sr", 0.8579, 0.3218, 0.1455], ["Sr", 0.4569, 0.8104, 0.4883], ["O", 0.6923, 0.7514, 0.4014], ["Ta", 0.433, 0.6832, 0.8796], ["O", 0.1739, 0.3962, 0.3086], ["Sr", 0.7765, 0.5569, 0.8403], ["Ta", 0.5856, 0.3163, 0.6452], ["Sr", 0.3979, 0.7319, 0.1637], ["Sr", 0.0305, 0.1849, 0.6406], ["O", 0.8444, 0.6149, 0.5019], ["Ta", 0.9939, 0.8148, 0.1076], ["O", 0.4987, 0.9689, 0.3554], ["O", 0.4668, 0.3838, 0.7185], ["Ta", 0.4862, 0.0938, 0.4757], ["O", 0.0802, 0.8943, 0.8829], ["O", 0.6083, 0.197, 0.9626], ["Ta", 0.0322, 0.4306, 0.8743], ["O", 0.4872, 0.8216, 0.8117], ["Sr", 0.2358, 0.9421, 0.0079], ["O", 0.5078, 0.0792, 0.1264], ["O", 0.4703, 0.2333, 0.5492], ["Ta", 0.3191, 0.5485, 0.3582], ["Sr", 0.3028, 0.0289, 0.6628], ["O", 0.0279, 0.3974, 0.0263], ["O", 0.4647, 0.179, 0.3314], ["O", 0.3344, 0.3049, 0.9559], ["Sr", 0.8046, 0.6125, 0.296], ["Sr", 0.1874, 0.2811, 0.1269], ["O", 0.9856, 0.575, 0.8618], ["Sr", 0.293, 0.4629, 0.6695], ["O", 0.0188, 0.4178, 0.5042], ["O", 0.2883, 0.8407, 0.5927], ["Sr", 0.9716, 0.0496, 0.9566], ["O", 0.9658, 0.4862, 0.2905], ["O", 0.8703, 0.8578, 0.0176], ["O", 0.6394, 0.9663, 0.9771], ["O", 0.8147, 0.157, 0.0269], ["Ta", 0.4092, 0.049, 0.2376], ["Sr", 0.535, 0.0369, 0.8313], ["O", 0.6925, 0.9157, 0.7664], ["O", 0.4189, 0.6633, 0.3618], ["O", 0.8948, 0.0767, 0.769], ["O", 0.2727, 0.1311, 0.2299], ["O", 0.3325, 0.068, 0.4726], ["Ta", 0.796, 0.1916, 0.4188], ["O", 0.6884, 0.2117, 0.2046], ["O", 0.4889, 0.5992, 0.01], ["O", 0.8725, 0.0739, 0.3652], ["Sr", 0.0769, 0.0501, 0.3218], ["Sr", 0.5765, 0.3464, 0.3223], ["O", 0.8418, 0.3254, 0.3561], ["O", 0.3362, 0.0745, 0.8632], ["O", 0.1396, 0.1663, 0.9575], ["O", 0.0957, 0.7216, 0.0456], ["O", 0.2592, 0.5906, 0.2216], ["Sr", 0.9263, 0.8748, 0.7497], ["O", 0.2386, 0.56, 0.4903], ["Sr", 0.5159, 0.3849, 0.9159], ["Sr", 0.8364, 0.4219, 0.5769], ["O", 0.6039, 0.7612, 0.1242], ["Sr", 0.1466, 0.711, 0.8468], ["O", 0.3329, 0.7664, 0.9672], ["Sr", 0.7417, 0.0404, 0.6292], ["O", 0.6247, 0.1828, 0.7144], ["O", 0.9357, 0.3504, 0.7848], ["O", 0.4006, 0.4195, 0.3625], ["Ta", 0.644, 0.5902, 0.082], ["O", 0.0887, 0.2171, 0.4402], ["O", 0.9585, 0.7385, 0.2334], ["Ta", 0.7569, 0.7381, 0.5421], ["O", 0.8458, 0.2086, 0.5607], ["O", 0.6576, 0.3537, 0.5089], ["O", 0.1731, 0.4208, 0.8226], ["O", 0.3431, 0.9193, 0.1839], ["Ta", 0.139, 0.8504, 0.5598], ["O", 0.6982, 0.7483, 0.9182], ["O", 0.6588, 0.1155, 0.4456], ["Sr", 0.7788, 0.231, 0.8382], ["O", 0.569, 0.6252, 0.8046], ["O", 0.6071, 0.7555, 0.606], ["Sr", 0.0444, 0.6153, 0.4591], ["O", 0.3284, 0.6153, 0.7942], ["O", 0.8282, 0.8722, 0.5451], ["O", 0.7814, 0.7075, 0.709], ["Ta", 0.6708, 0.1167, 0.0827], ["O", 0.6836, 0.4679, 0.9937], ["O", 0.0627, 0.7437, 0.6417], ["Ta", 0.7082, 0.8491, 0.0452], ["O", 0.5113, 0.9999, 0.5985]]}, "structure_after_r2scan": {"lattice_angstrom": [[12.332, -0.04, 0.038], [-0.04, 11.895, 0.113], [0.038, 0.113, 12.049]], "sites_fractional": [["O", 0.2216, 0.2303, 0.7026], ["O", 0.6985, 0.3808, 0.7184], ["Sr", 0.7158, 0.9239, 0.337], ["O", 0.0688, 0.9644, 0.1334], ["Sr", 0.0973, 0.5945, 0.1878], ["Ta", 0.2483, 0.2176, 0.8591], ["O", 0.0216, 0.2646, 0.2378], ["O", 0.7473, 0.6975, 0.1065], ["Ta", 0.0541, 0.3538, 0.3651], ["O", 0.7038, 0.9458, 0.149], ["O", 0.1174, 0.7814, 0.4363], ["Ta", 0.639, 0.7562, 0.7557], ["Sr", 0.3091, 0.2578, 0.4128], ["O", 0.6157, 0.5458, 0.2162], ["O", 0.0982, 0.0047, 0.5612], ["Sr", 0.8621, 0.3185, 0.1304], ["Sr", 0.4386, 0.8083, 0.5201], ["O", 0.6942, 0.7329, 0.3875], ["Ta", 0.4386, 0.6856, 0.9029], ["O", 0.1911, 0.407, 0.3196], ["Sr", 0.7825, 0.5362, 0.8335], ["Ta", 0.5771, 0.3047, 0.6428], ["Sr", 0.4107, 0.7408, 0.1856], ["Sr", 0.0289, 0.1954, 0.6167], ["O", 0.8477, 0.6087, 0.4908], ["Ta", 0.0107, 0.8337, 0.0748], ["O", 0.5131, 0.9567, 0.3576], ["O", 0.4671, 0.3778, 0.7205], ["Ta", 0.5047, 0.0826, 0.4693], ["O", 0.0596, 0.8912, 0.9123], ["O", 0.604, 0.2114, 0.9798], ["Ta", 0.0329, 0.4413, 0.9086], ["O", 0.4909, 0.8047, 0.7979], ["Sr", 0.2462, 0.9633, 0.0228], ["O", 0.5047, 0.0691, 0.136], ["O", 0.4576, 0.21, 0.5601], ["Ta", 0.3239, 0.5489, 0.3754], ["Sr", 0.2979, 0.056, 0.6333], ["O", 0.0594, 0.4381, 0.0597], ["O", 0.4808, 0.1827, 0.3346], ["O", 0.3354, 0.3106, 0.9417], ["Sr", 0.8173, 0.6162, 0.282], ["Sr", 0.2035, 0.3015, 0.1251], ["O", 0.0008, 0.5839, 0.8583], ["Sr", 0.2907, 0.4535, 0.6917], ["O", 0.0108, 0.3908, 0.5197], ["O", 0.268, 0.8482, 0.6259], ["Sr", 0.971, 0.0717, 0.9515], ["O", 0.9834, 0.4964, 0.321], ["O", 0.8695, 0.8772, 0.0083], ["O", 0.6551, 0.9838, 0.9555], ["O", 0.8067, 0.1489, 0.0343], ["Ta", 0.404, 0.0484, 0.254], ["Sr", 0.5242, 0.0152, 0.8103], ["O", 0.6828, 0.9052, 0.7375], ["O", 0.4176, 0.6691, 0.3864], ["O", 0.8977, 0.0855, 0.7644], ["O", 0.2826, 0.1454, 0.2251], ["O", 0.3472, 0.0503, 0.432], ["Ta", 0.7849, 0.1847, 0.374], ["O", 0.6928, 0.1821, 0.2218], ["O", 0.4722, 0.5734, 0.0263], ["O", 0.8752, 0.076, 0.3247], ["Sr", 0.08, 0.0578, 0.319], ["Sr", 0.5818, 0.3581, 0.3063], ["O", 0.7996, 0.3394, 0.3295], ["O", 0.3253, 0.0811, 0.8479], ["O", 0.1443, 0.1719, 0.9645], ["O", 0.1242, 0.7337, 0.0471], ["O", 0.2792, 0.5986, 0.2344], ["Sr", 0.8984, 0.8518, 0.7862], ["O", 0.2428, 0.5438, 0.5113], ["Sr", 0.5157, 0.3912, 0.9166], ["Sr", 0.8123, 0.4101, 0.5334], ["O", 0.5686, 0.7609, 0.0356], ["Sr", 0.1642, 0.7289, 0.8507], ["O", 0.3442, 0.7839, 0.9732], ["Sr", 0.7654, 0.0435, 0.6209], ["O", 0.6245, 0.1674, 0.7082], ["O", 0.9039, 0.3614, 0.8951], ["O", 0.4127, 0.4258, 0.3695], ["Ta", 0.6272, 0.598, 0.0744], ["O", 0.1159, 0.2179, 0.4353], ["O", 0.9559, 0.7446, 0.1927], ["Ta", 0.7529, 0.726, 0.5306], ["O", 0.8481, 0.2059, 0.5149], ["O", 0.6291, 0.3492, 0.5021], ["O", 0.1508, 0.3836, 0.8327], ["O", 0.3324, 0.9207, 0.2021], ["Ta", 0.1282, 0.8513, 0.5693], ["O", 0.739, 0.7602, 0.8869], ["O", 0.6661, 0.0978, 0.446], ["Sr", 0.7635, 0.2203, 0.8439], ["O", 0.5841, 0.6175, 0.8417], ["O", 0.6042, 0.7289, 0.5988], ["Sr", 0.044, 0.5966, 0.5069], ["O", 0.337, 0.6078, 0.8215], ["O", 0.8173, 0.866, 0.5279], ["O", 0.7772, 0.6843, 0.694], ["Ta", 0.6604, 0.1057, 0.0825], ["O", 0.6946, 0.4755, 0.0075], ["O", 0.0473, 0.7631, 0.67], ["Ta", 0.7118, 0.8468, 0.0241], ["O", 0.4934, 0.9891, 0.598]]}, "run_times": ["r²SCAN and HSE06 on the channel in our DFT code, 2 runs (3 to 12 atoms): 8 to 30 s each on 16 vCPUs (AMD EPYC, Intel Xeon).", "melt, quench and vibrations of the glass with PET-MAD, 6 runs (104 atoms): 2,223 to 2,954 s each on 4 vCPUs (AMD EPYC).", "r²SCAN relaxation of the glass in our DFT code, 6 runs (104 atoms): 167 to 684 s each on 16 vCPUs (AMD EPYC).", "levels of the glass in our DFT code, once with HSE06 and twice with dielectric-dependent PBE0, 6 runs (104 atoms): 292 to 450 s each on 16 vCPUs (AMD EPYC).", "melt and quench of the film with PET-MAD, 16 runs (116 atoms): 788 to 2,060 s each on 4 vCPUs (AMD EPYC, Intel Xeon).", "relaxation of the sheet on the film with PET-MAD and D3, 16 runs (152 atoms): 304 to 1,054 s each on 4 vCPUs (AMD EPYC, Intel Xeon).", "r²SCAN+rVV10 relaxation of the stack in our DFT code, 16 runs (152 atoms): 74 to 151 s each on 16 vCPUs (AMD EPYC, Intel Xeon)."]}